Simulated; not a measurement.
{"formula": "NaCa2IO6", "space_group": "P2_1/c", "property": "point defect", "of": {"defect": "Na on Ca's site"}, "method": {"name": "HSE06 supercell at one k-point, with the atoms held where r²SCAN left them after a search in PBEsol, and corrected for its size", "program": "VASP 6.6.1, with our DFT code for the band gap and the permittivities, and pydefect 0.10.1 for the correction", "known_error": "This sort of defect wasn't checked systematically, but donors' levels deeper than 0.1 eV were 0.3 eV from measured ones on average, and anion vacancies' 0.5 eV; it binds localised holes less deeply than our study in r²SCAN, by up to 2 eV in the widest gaps."}, "notes": ["Charges from +1 to −1 were calculated, in a supercell of 80 atoms whose images lie 11.0 Å apart. There, at one mean-value k-point, away from Γ, VASP relaxed ten defect structures with PBEsol, and then, with r²SCAN, the best at each charge that the defect held. A relaxation stops, often at its first step in the second functional, once it is predicted to gain under 4 meV more in the first or 8 meV in the second, and that gain is counted. One that runs out of steps may have up to 50 meV left. The size correction (after Kumagai and Oba) uses a static permittivity of 8.8 to 12.4 by axis.", "Only the nearest neighbours are listed, so longer bonds may be left out.", "The remaining notes are on the crystal's structure and ground state.", "The gap in r²SCAN is typically 20 to 30% too narrow, by our tests."], "caution": "Some of these results are doubtful; see the notes after them.", "values": {"host_band_gap_eV": 4.89, "stable_charges": [0, -1], "further_charges_may_be_stable": true, "transition_levels": [{"charges": "0/-1", "above_valence_band_eV": 0.82, "below_conduction_band_eV": 4.07}]}, "structure": {"cell": {"a": 5.517, "b": 5.797, "c": 9.566, "beta": 124.07}, "sites": [["Na", "2a", 0, 0, 0], ["Ca", "4e", 0.2246, 0.0593, 0.7436], ["I", "2d", 0.5, 0, 0.5], ["O", "4e", 0.1769, 0.1749, 0.4543], ["O", "4e", 0.2636, 0.7333, 0.4276], ["O", "4e", 0.3933, 0.0565, 0.2789]], "relaxed_in": "r²SCAN", "starting_structure": "a calculated one from the Materials Project"}, "ground_state": {"method": "r²SCAN", "program": "our DFT code", "energy_above_hull_meV_per_atom": 0, "magnetic_order": "none"}, "notes_on_the_results": {"notes": ["VASP then ran HSE06 on two of the defect's structures and on the perfect cell, with the atoms held. Those are the states that were stable in r²SCAN or might become so, and the hybrid hasn't tested any other charge. The valence-band top is the perfect cell's highest level, moved by r²SCAN's step from its k-point to the true top, and the gap of 4.9 eV is HSE06's by our DFT code. These values leave out spin–orbit coupling, which hardly changes the ground state's gap.", "As the Fermi level rises through the gap, the defect's charge goes from 0 to −1. (0/−1) lies 0.82 eV above the valence-band top and 4.07 eV below the conduction-band bottom. No positive state was found to be stable in the gap (but no starting structure put a second hole into the first one's distortion).", "Counting from the valence-band top, the study from r²SCAN's energies, in the same gap, has (0/−1) at 1.48 eV. That study's energy at a charge of 0 isn't plain r²SCAN's, whose self-interaction tends to spread a carrier. The trapped hole's energy is taken from its orbital, as calculated in the same structure without that carrier.", "At a charge of −1, it has 7 O at 2.34 to 2.85 Å, where Ca had 7 O at 2.33 to 2.71 Å. At a charge of 0, with one unpaired electron and 64% of the atoms' spin on one O, it has 6 O at 2.35 to 2.66 Å, where Ca had 7 O at 2.33 to 2.71 Å (of which 1 O is now 3.08 Å away).", "At a charge of 0, HSE06 leaves a force of 0.7 eV/Å, net of any in the perfect cell, on an atom, so that state might gain up to some tenths of an eV by relaxing. With self-interaction taken out, the study in r²SCAN traps a hole 1.48 eV from the valence-band top, at a charge of 0. Methods can differ by half an eV or more on such a carrier, even on one structure.", "HSE06 often makes so wide a gap too narrow, by a few tenths of an eV or, in the widest, by over 2 eV, so levels may lie further from one edge or both than is given, and one just inside the true gap may be missed."]}, "run_times": {"this_property": ["Our DFT code, r²SCAN single point (20 atoms, 36 k-points): 14 s on 4 vCPUs (Intel Xeon).", "Our DFT code, HSE06 single point with band energies (20 atoms, 24 k-points, bands at 3 k-points): 67 s on 16 vCPUs (Intel Xeon).", "Our DFT code, r²SCAN single point with band energies (20 atoms, 72 k-points, bands at 4 k-points): 19 s on 4 vCPUs (Intel Xeon).", "Our DFT code, r²SCAN DFPT Γ-point phonons, permittivity and Born charges with their ground state (20 atoms, 36 k-points, further k-points of its own for the field's response): 41 s on 16 vCPUs (AMD EPYC).", "pydefect, finite-size charge corrections, 20 runs: 2 to 4 s each on 4 vCPUs (AMD EPYC), summing to 50 s.", "Its runs, timed or not, include those on the perfect crystal, and the semilocal search for the defect's structures."]}}